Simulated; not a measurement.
{"formula": "AgAuTe4", "space_group": "P2/c", "property": "the optical frequencies, with the atoms that move in each", "method": {"name": "lattice dynamics at Γ, starting from the crystal as relaxed in revPBE+D3", "program": "our DFT code", "run_in": "revPBE+D3", "as_run": ["Our DFT code calculated the vibrations at Γ by perturbation theory in revPBE+D3, for the relaxed crystal."], "in_general": "The harmonic frequencies at the zone centre of the primitive cell are calculated in the ground state's own method and magnetic order, for a metal or an insulator. They leave out the longitudinal shift, anharmonicity and the rest of the zone, so they can't show that a crystal is stable. Against 15 or more crystals' measurements, r²SCAN's and HSE06's highest frequency was typically 2 or 3% off, more if soft. Our DFT code gives the force constants, or VASP the forces on displaced atoms, from which our own scripts take them. The scripts impose the crystal's symmetry and the acoustic sum rule, and find the modes."}, "notes": ["Our DFT code calculated the vibrations at Γ by perturbation theory in revPBE+D3, for the relaxed crystal."], "structure": {"cell": {"a": 8.769, "b": 4.285, "c": 10.052, "beta": 124.43}, "sites": [["Ag", "2e", 0, 0.007, 0.25], ["Au", "2b", 0.5, 0.5, 0], ["Te", "4g", 0.1903, 0.4848, 0.1968], ["Te", "4g", 0.3161, 0.0582, 0.0544]], "relaxed_in": "revPBE+D3", "starting_structure": "a measured one from the Crystallography Open Database"}, "values": {"lowest_optical_vibration_at_Γ_in_cm⁻¹": 47, "highest_vibration_at_Γ_without_the_longitudinal_shift_in_cm⁻¹": 172}, "notes_on_the_results": {"notes": ["Optical vibrations at Γ in cm⁻¹, each with the element that has the largest share of its kinetic energy: 47 (54% Te), 48 (53% Te), 48 (64% Te), 49 (69% Te), 58 (74% Te), 58 (64% Au), 64 (70% Te), 65 (42% Te), 68 (78% Te), 71 (35% Te), 73 (89% Te), 78 (51% Au), 78 (96% Te), 84 (61% Te), 93 (100% Te), 100 (99% Te), 105 (51% Ag), 112 (56% Te), 116 (52% Te), 116 (98% Te), 116 (65% Te), 124 (100% Te), 124 (96% Te), 126 (99% Te), 132 (93% Te), 133 (79% Te), 150 (100% Te), 155 (55% Te), 157 (55% Te), 166 (53% Au), 166 (52% Au), 169 (64% Ag), 172 (56% Ag).", "Each element's frequency in cm⁻¹, if one of its atoms moved in every primitive cell, all in step, with the other atoms held, as a root mean square over sites and directions: Ag 109, Au 105 and Te 106. The root mean square of all the frequencies at Γ, with the three acoustic ones as zero, is 106 cm⁻¹."]}, "run_times": {"this_calculation": ["Our DFT code, revPBE+D3 DFPT Γ-point phonons with their ground state (12 atoms, 300 k-points): 15 min on 16 vCPUs (AMD EPYC)."]}}